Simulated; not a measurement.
{"conductor": "CoAl (CsCl type)", "space_group": "Pm-3m (221)", "shape": "a free-standing wire along [100]", "atoms_in_the_bare_cut's_repeat": "Al2Co2", "nominal_diameter_nm_at_PBEsol's_lattice": 0.45, "series": ["The wires of CoAl (CsCl type) along [100]"], "about": "The ballistic conductance counts the channels that are open along the current, with the atoms at rest. It's the most that this perfect periodic structure could pass, with ideal contacts, and isn't a resistivity: a real line conducts far less once it's longer than a mean free path, and roughness can scatter its surface's states most.", "method": "Plane-wave PAW DFT in VASP, in PBEsol, r²SCAN and RPBE, at 450 eV, with the datasets Al and Co, about 11 Å of vacuum and no dipole correction. The structure is PBEsol's, and in r²SCAN and RPBE it's scaled evenly to that method's own bulk volume, without being relaxed again. The self-consistent run, which gives the work function, has a Gaussian smearing of 0.06 eV, and k-points that span 60 Å or more. In its fixed potential we took the bands and their slopes at 98 k-points in PBEsol, on a mesh that is 6 times as fine near the Fermi level. Our own script then continued each level linearly across its cell of that mesh, found the chemical potential at 300 K, and averaged the number of open channels over the electrons' energies. The bulk's values are calculated likewise, along the same direction. The nominal diameter and cross-section are those of a cylinder that holds the conductor's atoms at the bulk's mean volume for an atom. The excess energy is at 0 K, over as much of the bulk crystal as its atoms make. 1 fΩ m² is 10⁻¹⁵ Ω m², and one quantum is 77.5 µS.", "structure_found_by": "Of the round cuts of about this diameter through the crystal, we took the one that breaks the fewest bonds for its girth and keeps near the formula, by a count of bonds and not by DFT. It keeps PBEsol's bulk lattice along its axis, in the shortest repeat. PBEsol relaxed all its atoms, both as cut and from a shaken start with no symmetry. The shaken one ended no lower, to within 4 meV, so PBEsol then relaxed the other. Longer repeats and other packings weren't searched, so it needn't be the lowest form, and a real wire might reconstruct or break up. PBEsol's relaxation has 0.1 eV of smearing, and k-points that span 40 Å or more. With those it also tried a start with parallel moments and one with mixed signs. The cell is 0.118 eV lower with moments, so it was relaxed again with them, and the other methods start from those. Each method's final run also started from larger moments, whose state is taken, with no further relaxation, if it's over 3 meV lower. PBEsol was also searched again with its final run's settings, from parallel and mixed moments, and the lowest settled state is taken if it's over 3 meV lower, in that method alone and with no further relaxation. Another magnetic order may be lower still.", "tests": "Our sums gave free electrons' exact conductance within 1% in one, two and three dimensions, but they can miscount at a node or a small gap, usually upwards, unless the mesh there is very fine. Several metals' bulk conductances are within about 1% of those that a second code, our DFT code, gave by another method, and CoSi's and CuAl2's within 3%. A finer mesh moved most tested bulks' by at most about 1%. In six wires, of Cu, Ru, Mo, NiAl, CoSi and NbAs, a cutoff of 600 eV, 5 Å more vacuum or denser k-points in the self-consistent run moved r²SCAN's conductance by at most 1.3%, its excess energy by 0.2% and its work function by 0.09 eV (2%). Two other settings matter more. ", "lab_check": "The conductance hasn't been checked against measurements. The work functions missed our check, on 24 clean faces of ten elements, in films of 1.5 nm or more, against Derry, Kern and Worth's recommended values (as arXiv:1902.07811 quotes them). On average r²SCAN's were 0.28 eV (5.9%) off, PBEsol's 0.20 eV (4.2%) and RPBE's 0.41 eV (8.7%), mostly too low, where our mark was 5%. Their changes between faces were 38 to 43% off, against a mark of 35%, though about 89% had the right sign.", "results": {"PBEsol": {"ballistic_conductance_along": {"[100]": {"in_quanta_of_2e2_over_h": 2.66, "per_area_of_the_cross_section_per_fOhm_m2": 1.29, "the_bulk's_per_fOhm_m2": 0.486, "over_the_bulk's": 2.66, "quanta_with_the_chemical_potential_shifted_by_eV": {"-0.2": 3.17, "-0.1": 2.77, "+0.1": 2.97, "+0.2": 3.1}, "percent_in_the_up_spin": 42, "conductivity_over_the_bulk's_if_all_states_had_one_lifetime": 2.79}}, "density_of_states_at_the_chemical_potential_per_eV_and_atom_of_the_conductor": 0.818, "the_bulk's_density_of_states": 0.343, "work_function_eV": 3.97, "excess_energy_eV_per_atom": 1.836, "excess_energy_per_nominal_surface_J_m2": 2.94, "moments_in_the_atoms'_spheres_muB": {"least": -0.03, "most": 0.66, "sum": 1.26}}, "r²SCAN": {"lengths_scaled_by": 0.9994, "ballistic_conductance_along": {"[100]": {"in_quanta_of_2e2_over_h": 2.43, "per_area_of_the_cross_section_per_fOhm_m2": 1.18, "the_bulk's_per_fOhm_m2": 0.416, "over_the_bulk's": 2.84, "quanta_with_the_chemical_potential_shifted_by_eV": {"-0.2": 2.2, "-0.1": 2.47, "+0.1": 2.06, "+0.2": 2.02}, "percent_in_the_up_spin": 82, "conductivity_over_the_bulk's_if_all_states_had_one_lifetime": 4.29}}, "density_of_states_at_the_chemical_potential_per_eV_and_atom_of_the_conductor": 0.44, "the_bulk's_density_of_states": 0.299, "work_function_eV": 4.17, "excess_energy_eV_per_atom": 1.723, "excess_energy_per_nominal_surface_J_m2": 2.77, "moments_in_the_atoms'_spheres_muB": {"least": -0.07, "most": 1.34, "sum": 2.54}}, "RPBE": {"lengths_scaled_by": 1.0172, "ballistic_conductance_along": {"[100]": {"in_quanta_of_2e2_over_h": 2.45, "per_area_of_the_cross_section_per_fOhm_m2": 1.15, "the_bulk's_per_fOhm_m2": 0.467, "over_the_bulk's": 2.46, "quanta_with_the_chemical_potential_shifted_by_eV": {"-0.2": 3.36, "-0.1": 3.06, "+0.1": 2.65, "+0.2": 3.32}, "percent_in_the_up_spin": 41, "conductivity_over_the_bulk's_if_all_states_had_one_lifetime": 2.8}}, "density_of_states_at_the_chemical_potential_per_eV_and_atom_of_the_conductor": 0.661, "the_bulk's_density_of_states": 0.374, "work_function_eV": 3.85, "excess_energy_eV_per_atom": 1.518, "excess_energy_per_nominal_surface_J_m2": 2.35, "moments_in_the_atoms'_spheres_muB": {"least": -0.04, "most": 0.72, "sum": 1.36}}}, "agreement_on_the_conductance_per_area": {"[100]": {"range_across_methods_as_percent_of_their_mean": 12, "it_is": "above the bulk's in every method"}}, "inside_the_wire": {"about": "In PBEsol. The shares of the conductance along [100] weigh each state by its projections on the atoms' spheres, which favour d orbitals.", "a_bond_joins_atoms_of_the_ideal_cut_within_A": 2.93, "percent_of_the_bulk's_bonds_lost": 50, "mean_change_in_a_bond's_length_percent": -2.8, "widest_distance_across_between_nuclei_A": 2.7, "percent_of_atoms_that_lost_a_bond": 100, "percent_of_the_conductance_on_those": 100}, "structure_in_PBEsol": {"repeat_A": [[2.8232, 0.0, 0.0]], "currents'_directions": {"[100]": [1.0, 0.0, 0.0]}, "atoms_A": [["Co", 0.0, 3.45, 4.604], ["Al", 1.412, 4.75, 5.976], ["Al", 1.412, 2.15, 5.976], ["Co", 0.0, 3.45, 7.347]], "their_moments_muB": [0.69, -0.03, -0.03, 0.69]}, "run_times": ["PBEsol relaxation of a bulk crystal, in VASP (2 atoms): 5 s on 16 vCPUs (AMD EPYC).", "PBEsol bands of a bulk crystal, in VASP (2 atoms): 82 s on 16 vCPUs (AMD EPYC).", "r²SCAN relaxation of a bulk crystal, in VASP, 2 runs (2 atoms): 16 to 30 s each on 16 vCPUs (AMD EPYC).", "r²SCAN bands of a bulk crystal, in VASP (2 atoms): 194 s on 16 vCPUs (AMD EPYC).", "RPBE relaxation of a bulk crystal, in VASP, 2 runs (2 atoms): 6 to 12 s each on 16 vCPUs (AMD EPYC).", "RPBE bands of a bulk crystal, in VASP (2 atoms): 70 s on 16 vCPUs (AMD EPYC).", "PBEsol relaxation of a wire, in VASP, 4 runs (4 atoms): 18 to 62 s each on 16 vCPUs (AMD EPYC).", "PBEsol single point of a wire, in VASP, 5 runs (4 atoms): 20 to 105 s each on 16 vCPUs (AMD EPYC, Intel Xeon).", "PBEsol bands of a wire, in VASP (4 atoms): 113 s on 16 vCPUs (Intel Xeon).", "PBEsol single point of a bulk crystal, in VASP (2 atoms): 11 s on 16 vCPUs (Intel Xeon).", "r²SCAN bands of a wire, in VASP (4 atoms): 340 s on 16 vCPUs (AMD EPYC).", "r²SCAN single point of a wire, in VASP (4 atoms): 115 s on 16 vCPUs (Intel Xeon).", "r²SCAN single point of a bulk crystal, in VASP (2 atoms): 35 s on 16 vCPUs (AMD EPYC).", "RPBE bands of a wire, in VASP (4 atoms): 206 s on 16 vCPUs (Intel Xeon).", "RPBE single point of a wire, in VASP (4 atoms): 40 s on 16 vCPUs (AMD EPYC).", "RPBE single point of a bulk crystal, in VASP (2 atoms): 20 s on 16 vCPUs (AMD EPYC)."]}